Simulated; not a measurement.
{"material": "ZrO2 with Ce on 6.25% of the cation sites, as a (001) film at -3% biaxial strain", "series": ["Fluorite oxides with 2 Ce on cation sites, in a cell of 32 formula units, as a (001) film at -3% strain: the host changes", "ZrO2 with 2 X on cation sites, in a cell of 32 formula units, as a (001) film at -3% strain: the element X changes", "ZrO2 with 2 Ce on cation sites, in a cell of 32 formula units, as a (001) film: the strain changes"], "method": "Plane-wave PAW DFT in our DFT code, with static nuclei, in a neutral periodic cell of 32 formula units, Zr30Ce2O64. Structures were searched with the learned potential PET-MAD, which also proposed the steps, and relaxed on r²SCAN+rVV10's forces at the k-point (¼, ¼, ¼). Values in r²SCAN, PBEsol and LDA are each relaxed again in that functional, on its own lattice, and HSE06's are single points on the r²SCAN+rVV10 structures. Energies, gaps and charges are taken on four k-points that include Γ, after a search for lower electronic states, which also tries spin in the main method, and in the others if the gap is narrow. A gap is between the last filled and the first empty level there, a defect's included. The smooth cutoff is centred at 570 eV, or 510 eV in HSE06. The film is a bulk cell with no surfaces, whose plane is held at this strain from the same composition's stress-free polar phase (positive is tensile). It can stretch and shear out of that plane. The polar phase's long axis is a, its polar and spacer layers alternate along b, and its polar axis is c. Space groups are those of the pure oxides. The starting state was tested for a plateau by relaxing its atoms further, towards 0.001 eV/Å, and then its cell if they moved, and any fall of over 0.5 meV per formula unit was kept. The reversed states and any minimum on a route weren't tested so. The cations are in one fixed quasi-random arrangement. Coordinations are Hoppe's effective ones, with their weighted bond lengths. The dopants' and vacancies' sites aren't searched again in the reversed state, so it can differ in energy. Uniform reversal is a climbing elastic band on which the rows of anions along c are held in step, as is the ions' net shift along a and b. The atoms are otherwise free. A barrier is its top over the starting state. That top wasn't tested for a second unstable direction, so a lower way may lie beside it. The polarisation is half the charge that a reversal moves along c, by Berry phases. Those phases, and the images' and the reversed state's energies, are at (¼, ¼, ¼). The steepest slope is the field along c at which the band's own path would run downhill throughout. Nothing is relaxed in a field, so it only estimates the intrinsic coercive field. Real films switch by nuclei and moving walls, at lower fields. The free path holds no atoms, and its barrier depends on the cell's size. It was searched with PET-MAD, on which its way between the saddles rests. The other methods have only the saddle that is highest in the main one.", "known_errors": ["The checks against measurements give mean differences, for r²SCAN+rVV10 unless another method is named. Our marks were set beforehand. A value's is in brackets, and changes between compositions or stresses have to be within 50% of their size, with 80% going the right way.", "The polarisation by the tetragonal route, against spontaneous ones inferred from Y-doped HfO2 films: 12% off on 3 values (mark 20%). This met our marks.", "That polarisation, against √3 times the remanent one of (111) HfO2 films with Ce, Y or Zr: 2.1 times as large on 5 values (mark 20%); the changes are 46% off; 2 of 2 go the right way. This missed our marks. A remanent value counts only the part of a film that is polar and switches.", "The steepest slope of a uniform reversal's energy against its polarisation, on the route where it's least, against the coercive fields along c of (111) HfO2 films with Ce, Y or Zr: 7.7 times as large on 5 values (mark 50%). This missed our marks. Films switch by nuclei and moving walls.", "Barriers have no measured values. Other dopants weren't checked, nor the effects of vacancies or strain.", "VASP's r²SCAN+rVV10 differs by 4% on 22 barriers (of 74 meV per formula unit on average).", "In undoped crystals, on 24 barriers (of 106 meV per formula unit on average), the differences from the RPA are 5% for r²SCAN+rVV10, 7% for r²SCAN, 5% for PBEsol, 9% for LDA and 12% for HSE06.", "The free path is searched twice, the second time harder, and the lower sound one is kept. ", "Our DFT code warns that the Berry phases' mesh is coarse, but 2×2×4 k-points changed 15 polarisations by 0.3% at most.", "Another quasi-random arrangement of the dopants changed 48 uniform barriers by 11% on average, and 37 meV per formula unit at most."], "doubts": ["Some of these results are doubtful; see the notes after them."], "starting_state": {"r²SCAN+rVV10": {"a_b_c_A": [5.13, 4.935, 5.221], "angles_deg": [89.6, 90.0, 90.0], "volume_per_cation_site_A3": 33.05, "by_element": {"Ce": {"coordination": 6.6, "bond_A": 2.24, "bader_charge_e": 2.4}, "Zr": {"coordination": 6.8, "bond_A": 2.125, "bader_charge_e": 2.68}, "O": {"coordination": 3.4, "bond_A": 2.128, "bader_charge_e": -1.33}}, "mean_anion_shifts_from_fluorite_A": {"tetragonal_along_a": 0.336, "polar_along_c": 0.302, "antipolar_along_c": 0.303}, "mean_stress_in_the_plane_GPa": -14.6}, "gap_eV": {"r²SCAN+rVV10": 2.51, "HSE06": 4.16}}, "uniform_reversal": {"by the tetragonal structure": {"motion": "The threefold oxygens go back through their fluorite sites, and the same layers end polar.", "barrier_meV_per_formula_unit": {"r²SCAN+rVV10": 36.5, "r²SCAN": 36.3, "HSE06": 31.6}, "polarisation_uC_per_cm2": {"r²SCAN+rVV10": 60.6, "r²SCAN": 59.3, "PBEsol": 60.5, "LDA": 60.6}, "steepest_slope_as_a_field_there_and_back_MV_per_cm": {"r²SCAN+rVV10": [9.7, 9.4], "r²SCAN": [9.4, 9.1], "PBEsol": [9.0, 8.5], "LDA": [11.5, 11.4]}, "reversed_state's_energy_meV_per_formula_unit": {"r²SCAN+rVV10": 3.0, "r²SCAN": 2.9, "PBEsol": 2.7, "LDA": 2.8}, "r²SCAN+rVV10": {"band": "It began as a straight one by the undistorted tetragonal structure, since a band by way of the relaxed tetragonal minimum was higher.", "anions'_mean_travel_against_the_cations_A": 0.604, "effective_charge_of_an_anion_over_that_travel_e": -2.07, "images": {"charge_switched_uC_per_cm2": [0.0, 7.6, 15.8, 27.2, 34.2, 44.3, 60.5, 76.8, 87.4, 94.8, 105.7, 113.7, 121.3], "energy_meV_per_formula_unit": [0.0, 6.7, 22.6, 34.8, 30.5, 14.5, -1.4, 14.7, 31.8, 36.4, 24.7, 9.7, 3.0], "largest_force_left_eV_per_A": 0.03}}, "top": {"r²SCAN+rVV10": {"a_b_c_A": [5.13, 4.935, 5.218], "angles_deg": [90.5, 90.0, 90.0], "volume_per_cation_site_A3": 33.03, "by_element": {"Ce": {"coordination": 7.2, "bond_A": 2.255, "bader_charge_e": 2.4}, "Zr": {"coordination": 6.6, "bond_A": 2.122, "bader_charge_e": 2.69}, "O": {"coordination": 3.3, "bond_A": 2.128, "bader_charge_e": -1.34}}, "mean_anion_shifts_from_fluorite_A": {"tetragonal_along_a": 0.276, "polar_along_c": -0.159, "antipolar_along_c": -0.122}, "mean_stress_in_the_plane_GPa": -15.3}, "gap_eV": {"r²SCAN+rVV10": 2.63, "HSE06": 4.22}}}, "with the layers changing roles": {"motion": "The spacer layers turn polar as the polar ones turn into spacers. Halfway is the Pbcn structure, or the tetragonal one where the antipolar shift vanishes.", "barrier_meV_per_formula_unit": {"r²SCAN+rVV10": 35.4, "r²SCAN": 35.1, "HSE06": 30.7}, "polarisation_uC_per_cm2": {"r²SCAN+rVV10": 60.6, "r²SCAN": 59.3, "PBEsol": 60.5, "LDA": 60.5}, "steepest_slope_as_a_field_there_and_back_MV_per_cm": {"r²SCAN+rVV10": [9.9, 9.8], "r²SCAN": [9.6, 9.6], "PBEsol": [8.9, 8.8], "LDA": [11.9, 12.0]}, "reversed_state's_energy_meV_per_formula_unit": {"r²SCAN+rVV10": 0.0, "r²SCAN": 0.0, "PBEsol": 0.0, "LDA": 0.0}, "antipolar_shift_near_halfway_A": {"r²SCAN+rVV10": 0.0, "r²SCAN": 0.0, "PBEsol": 0.0, "LDA": 0.0}, "r²SCAN+rVV10": {"note": "A structure on the way lies below both polar states, so they're only metastable against it.", "anions'_mean_travel_against_the_cations_A": 0.604, "effective_charge_of_an_anion_over_that_travel_e": -2.07, "images": {"charge_switched_uC_per_cm2": [0.0, 10.5, 19.1, 27.2, 37.5, 47.7, 60.9, 73.7, 83.7, 94.1, 101.9, 110.8, 121.2], "energy_meV_per_formula_unit": [0.0, 12.4, 29.1, 35.4, 26.1, 8.2, -2.8, 8.3, 25.9, 35.4, 29.4, 12.4, 0.0], "largest_force_left_eV_per_A": 0.03}}, "top": {"r²SCAN+rVV10": {"a_b_c_A": [5.13, 4.935, 5.217], "angles_deg": [89.6, 90.1, 90.0], "volume_per_cation_site_A3": 33.02, "by_element": {"Ce": {"coordination": 7.2, "bond_A": 2.26, "bader_charge_e": 2.41}, "Zr": {"coordination": 6.6, "bond_A": 2.122, "bader_charge_e": 2.69}, "O": {"coordination": 3.3, "bond_A": 2.128, "bader_charge_e": -1.34}}, "mean_anion_shifts_from_fluorite_A": {"tetragonal_along_a": 0.274, "polar_along_c": 0.155, "antipolar_along_c": 0.119}, "mean_stress_in_the_plane_GPa": -15.3}, "gap_eV": {"r²SCAN+rVV10": 2.63, "HSE06": 4.21}}}, "across the cation planes": {"motion": "The threefold oxygens go on through a plane of cations, by the Pbcm structure. That moves charge the opposite way to the other two routes.", "barrier_meV_per_formula_unit": {"r²SCAN+rVV10": 92.4, "r²SCAN": 102.0, "PBEsol": 95.4, "LDA": 97.1, "HSE06": 118.2}, "polarisation_uC_per_cm2": {"r²SCAN+rVV10": 66.0, "r²SCAN": 66.7, "PBEsol": 66.8, "LDA": 68.7}, "steepest_slope_as_a_field_there_and_back_MV_per_cm": {"r²SCAN+rVV10": [14.4, 14.3], "r²SCAN": [15.0, 14.9], "PBEsol": [15.2, 15.1], "LDA": [16.9, 16.9]}, "reversed_state's_energy_meV_per_formula_unit": {"r²SCAN+rVV10": -0.1, "r²SCAN": -0.1, "PBEsol": -0.2, "LDA": -0.2}, "r²SCAN+rVV10": {"anions'_mean_travel_against_the_cations_A": 0.702, "effective_charge_of_an_anion_over_that_travel_e": -1.94, "images": {"charge_switched_uC_per_cm2": [0.0, 7.2, 15.5, 24.9, 34.5, 48.6, 54.8, 61.6, 71.6, 77.4, 83.3, 97.5, 107.1, 116.5, 124.8, 132.0], "energy_meV_per_formula_unit": [0.0, 5.4, 22.7, 49.4, 75.9, 92.8, 89.2, 77.1, 77.2, 88.6, 91.8, 74.7, 48.5, 22.1, 5.1, -0.1], "largest_force_left_eV_per_A": 0.07}}, "top": {"r²SCAN+rVV10": {"a_b_c_A": [5.13, 4.935, 5.202], "volume_per_cation_site_A3": 32.93, "by_element": {"Ce": {"coordination": 6.4, "bond_A": 2.249, "bader_charge_e": 2.4}, "Zr": {"coordination": 6.2, "bond_A": 2.116, "bader_charge_e": 2.67}, "O": {"coordination": 3.1, "bond_A": 2.112, "bader_charge_e": -1.33}}, "mean_anion_shifts_from_fluorite_A": {"tetragonal_along_a": 0.393, "polar_along_c": 0.563, "antipolar_along_c": 0.574}, "mean_stress_in_the_plane_GPa": -9.5}, "gap_eV": {"r²SCAN+rVV10": 2.37, "HSE06": 4.0}}}}, "easiest_uniform_route": {"r²SCAN+rVV10": "with the layers changing roles or by the tetragonal structure (within 2 meV)", "r²SCAN": "with the layers changing roles or by the tetragonal structure (within 2 meV)", "LDA": "with the layers changing roles or by the tetragonal structure (within 2 meV)", "HSE06": "with the layers changing roles or by the tetragonal structure (within 2 meV)"}, "lowest_free_path_found": {"search": "PET-MAD relaxed 14 paths, towards 3 reversed states. The one that was kept, by its r²SCAN+rVV10 top, began as the route across the cation planes, taken by single rows of oxygen. It has 6 high summits in PET-MAD, of which r²SCAN+rVV10 refined 1.", "barrier_meV_per_formula_unit": {"r²SCAN+rVV10": 27.7, "r²SCAN": 31.4, "PBEsol": 29.3}, "PET-MAD": {"deepest_well_on_the_way_under_both_polar_states_meV_per_formula_unit": 35}, "r²SCAN+rVV10": {"barrier_eV_per_cell": 0.89, "barrier_over_the_lowest_uniform_one": 0.78, "rows_of_oxygen_at_the_top": {"under a fifth of the way": 5, "on their way": 3, "over four fifths of the way": 0}}, "top": {"r²SCAN+rVV10": {"a_b_c_A": [5.13, 4.935, 5.217], "angles_deg": [89.2, 89.9, 90.0], "volume_per_cation_site_A3": 33.02, "by_element": {"Ce": {"coordination": 6.4, "bond_A": 2.236, "bader_charge_e": 2.4}, "Zr": {"coordination": 6.6, "bond_A": 2.124, "bader_charge_e": 2.68}, "O": {"coordination": 3.3, "bond_A": 2.125, "bader_charge_e": -1.33}}, "mean_anion_shifts_from_fluorite_A": {"tetragonal_along_a": 0.35, "polar_along_c": 0.458, "antipolar_along_c": 0.465}, "mean_stress_in_the_plane_GPa": -12.5}, "gap_eV": {"r²SCAN+rVV10": 2.45, "HSE06": 4.09}}}, "changes": {"from": "ZrO2 with Ce on 6.25% of the cation sites, as a (001) film at 0% biaxial strain", "the barrier to uniform reversal by the tetragonal structure, in meV per formula unit": {"r²SCAN+rVV10": 2.0, "HSE06": -2.0, "methods_agree_on_the_sign": "no"}, "the barrier to uniform reversal with the layers changing roles, in meV per formula unit": {"r²SCAN+rVV10": 1.8, "HSE06": -1.9, "methods_agree_on_the_sign": "no"}, "the barrier to uniform reversal across the cation planes, in meV per formula unit": {"r²SCAN+rVV10": -39.6, "r²SCAN": -43.5, "PBEsol": -42.1, "LDA": -37.1, "HSE06": -48.3, "methods_agree_on_the_sign": "yes"}, "the barrier on the lowest free path found, in meV per formula unit": {"r²SCAN+rVV10": -4.6, "r²SCAN": -0.3, "PBEsol": -1.8, "methods_agree_on_the_sign": "no", "note": "The two paths lead to different reversed states, by different routes, which the methods can rank differently."}, "the polarisation that reverses by the tetragonal structure, in μC/cm²": {"r²SCAN+rVV10": 9.7, "r²SCAN": 10.5, "PBEsol": 9.1, "LDA": 7.5, "methods_agree_on_the_sign": "yes"}, "the polarisation that reverses across the cation planes, in μC/cm²": {"r²SCAN": -3.1, "PBEsol": -1.6, "LDA": 0.2, "methods_agree_on_the_sign": "too close to tell"}}, "r²SCAN+rVV10_structure_at_the_top_with_the_layers_changing_roles": {"cell_A": [[10.26, 0.0, 0.0], [0.0, 9.87, 0.0], [-0.011, 0.065, 10.434]], "fractional_positions": {"Ce": "0.0060 0.0000 0.0165; 0.2466 0.5025 0.2649", "Zr": "0.0072 0.0066 0.5080; 0.9907 0.2496 0.2634; 0.9880 0.2454 0.7592; 0.0095 0.5061 0.0075; 0.0060 0.5063 0.5126; 0.9878 0.7416 0.2589; 0.9915 0.7457 0.7568; 0.2466 0.0041 0.2636; 0.2380 0.0079 0.7568; 0.2611 0.2433 0.0054; 0.2592 0.2437 0.5098; 0.2404 0.5047 0.7593; 0.2628 0.7432 0.0071; 0.2582 0.7511 0.5145; 0.5094 0.0051 0.0081; 0.5103 0.0065 0.5080; 0.4933 0.2463 0.2574; 0.4908 0.2440 0.7569; 0.5072 0.5014 0.0091; 0.5086 0.5087 0.5086; 0.4942 0.7513 0.2588; 0.4913 0.7461 0.7601; 0.7426 0.0066 0.2587; 0.7413 0.0038 0.7591; 0.7576 0.2503 0.0100; 0.7572 0.2471 0.5093; 0.7409 0.5048 0.2593; 0.7393 0.5063 0.7575; 0.7567 0.7425 0.0067; 0.7591 0.7477 0.5081", "O": "0.1466 0.1397 0.1414; 0.1086 0.1380 0.3873; 0.1380 0.1393 0.6350; 0.1145 0.1411 0.8813; 0.0857 0.3904 0.1585; 0.1524 0.3889 0.4216; 0.0806 0.3986 0.6694; 0.1687 0.3971 0.9166; 0.1350 0.6434 0.1312; 0.1075 0.6420 0.3923; 0.1411 0.6374 0.6369; 0.1082 0.6356 0.8836; 0.0918 0.8938 0.1807; 0.1689 0.9019 0.4224; 0.0853 0.8939 0.6601; 0.1647 0.8866 0.9044; 0.3945 0.1122 0.1389; 0.3616 0.1215 0.3871; 0.3896 0.1118 0.6355; 0.3600 0.1092 0.8863; 0.3482 0.3579 0.1482; 0.4063 0.3675 0.4037; 0.3324 0.3544 0.6619; 0.4168 0.3546 0.9076; 0.3970 0.6198 0.1347; 0.3651 0.6261 0.3959; 0.3916 0.6117 0.6417; 0.3592 0.6107 0.8883; 0.3371 0.8584 0.1592; 0.4122 0.8682 0.4050; 0.3365 0.8570 0.6653; 0.4171 0.8540 0.9140; 0.6416 0.1381 0.1383; 0.6100 0.1376 0.3875; 0.6405 0.1373 0.6381; 0.6076 0.1382 0.8883; 0.5908 0.3925 0.1587; 0.6581 0.3920 0.4095; 0.5838 0.3933 0.6596; 0.6648 0.3948 0.9099; 0.6422 0.6382 0.1395; 0.6101 0.6385 0.3879; 0.6404 0.6382 0.6369; 0.6082 0.6365 0.8884; 0.5905 0.8944 0.1599; 0.6632 0.8929 0.4083; 0.5857 0.8928 0.6591; 0.6624 0.8929 0.9101; 0.8868 0.1214 0.1464; 0.8577 0.1143 0.3910; 0.8899 0.1145 0.6381; 0.8537 0.1179 0.8855; 0.8369 0.3616 0.1605; 0.9080 0.3613 0.4104; 0.8338 0.3596 0.6597; 0.9169 0.3549 0.9138; 0.8888 0.6141 0.1361; 0.8583 0.6146 0.3873; 0.8892 0.6158 0.6373; 0.8579 0.6097 0.8872; 0.8409 0.8623 0.1545; 0.9143 0.8581 0.4096; 0.8355 0.8596 0.6576; 0.9052 0.8535 0.9016"}}, "notes_on_the_results": {"doubts": ["In PET-MAD the free path passes through a structure 35 meV per formula unit below both polar states. The barrier that is given counts from the start, and the climb out of that structure is larger."]}, "run_times": ["tighter r²SCAN+rVV10 relaxations of the phases in our DFT code, 6 runs (96 atoms): 44 to 160 s each on 8 vCPUs (AMD EPYC, Intel Xeon).", "one route's r²SCAN+rVV10 relaxations and elastic bands in our DFT code, with starts and steps from PET-MAD, 4 runs (96 atoms): 704 to 4,255 s each on 8 vCPUs (AMD EPYC, Intel Xeon).", "a search for paths with PET-MAD, and its r²SCAN+rVV10 saddles in our DFT code, 2 runs (96 atoms): 1,011 to 1,019 s each on 16 vCPUs (AMD EPYC, Intel Xeon).", "r²SCAN+rVV10 single points in our DFT code, with a search for lower electronic states and Bader charges (96 atoms): 4,087 s on 8 vCPUs (Intel Xeon).", "the phases, bands and saddle relaxed again in r²SCAN, in our DFT code, with steps from PET-MAD (96 atoms): 3,917 s on 8 vCPUs (Intel Xeon).", "tighter r²SCAN relaxations of the phases in our DFT code (96 atoms): 386 s on 8 vCPUs (Intel Xeon).", "r²SCAN single points in our DFT code, with a search for lower electronic states (96 atoms): 770 s on 8 vCPUs (Intel Xeon).", "the phases, bands and saddle relaxed again in PBEsol, in our DFT code, with steps from PET-MAD (96 atoms): 1,321 s on 8 vCPUs (AMD EPYC).", "tighter PBEsol relaxations of the phases in our DFT code (96 atoms): 207 s on 8 vCPUs (AMD EPYC).", "PBEsol single points in our DFT code, with a search for lower electronic states (96 atoms): 618 s on 8 vCPUs (AMD EPYC).", "the phases, bands and saddle relaxed again in LDA, in our DFT code, with steps from PET-MAD (96 atoms): 1,357 s on 8 vCPUs (AMD EPYC).", "tighter LDA relaxations of the phases in our DFT code (96 atoms): 143 s on 8 vCPUs (AMD EPYC).", "LDA single points in our DFT code, with a search for lower electronic states (96 atoms): 445 s on 8 vCPUs (AMD EPYC).", "HSE06 single points in our DFT code, with a search for lower electronic states (96 atoms): 88 s on one H100.", "r²SCAN+rVV10 single points in our DFT code, with a search for lower electronic states and Berry phases (96 atoms): 3,895 s on 8 vCPUs (Intel Xeon).", "r²SCAN single points in our DFT code, with a search for lower electronic states and Berry phases (96 atoms): 2,641 s on 8 vCPUs (AMD EPYC).", "PBEsol single points in our DFT code, with a search for lower electronic states and Berry phases (96 atoms): 1,106 s on 8 vCPUs (AMD EPYC).", "LDA single points in our DFT code, with a search for lower electronic states and Berry phases (96 atoms): 1,625 s on 8 vCPUs (AMD EPYC)."]}